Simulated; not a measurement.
{"formula": "BaMg13", "space_group": "Fm-3c", "property": "optical response and colour of a metal", "method": {"name": "r²SCAN", "program": "dft", "known_error": "In our tests on 21 metals, its reflectance near 633 nm missed the measured one by 4 percentage points in the median, but by 19 to 28 in copper, TiN and AuAl₂, and in an earlier test by 38 in VN."}, "notes": ["The spectrum is that of independent particles, without local fields or spin–orbit coupling. The free electrons' damping isn't calculated, but taken as 0.1 eV. The transitions between bands are smeared by 0.1 eV, and their lifetimes, which would smooth peaks and dips, are left out.", "A reflectance is a flat surface's at normal incidence, and the colour is that of its mirror reflection in daylight. They and ε are means over polarisations. The film is free-standing and has that mean ε, and the sunlight is AM1.5G. The sphere is far smaller than the wavelength, and a value for a range is a mean over photon energy.", "The lowest plasmon is taken as the first energy at which ε₁ rises through zero with an ε₂ under 2, or under 5 if that zero is sharp. The strongest peak of energy loss can lie far higher. Over 8 eV ε₁ often grazes zero, so the plasmon can be many eV wide, and another zero could have counted. Its energy hasn't been tested against measurement."], "values": {"unscreened_plasma_energy_of_free_electrons_eV": 2.86, "lowest_plasmon_eV": 9.95, "interband_onset_eV": null, "reflectance_percent": {"450 nm": 82, "550 nm": 81, "633 nm": 82, "650 nm": 82}, "permittivity_at_633_nm": {"ε1": -25, "ε2": 16}, "interband_ε2": {"0.5 eV": 167, "0.75 eV": 103, "1 eV": 68, "1.25 eV": 54, "1.5 eV": 39, "2 eV": 15, "3 eV": 4.2, "5 eV": 0.96}, "plasmonic_quality_−ε1/ε2_at_633_nm": 1.5, "colour_CIELAB": {"L*": 92, "a*": 1, "b*": -1, "C*": 1}, "sunlight_absorbed_by_an_opaque_piece_percent": 20, "daylight_through_a_10_nm_film_percent": 23, "absorption_of_a_small_sphere_in_water_um2_per_um3": {"400 to 700 nm": 9.6, "700 to 1350 nm": 2.3}, "mean_interband_ε2_from_800_to_2500_nm": 80}, "structure": {"cell": {"a": 14.287}, "sites": [["Ba", "8a", 0.25, 0.25, 0.25], ["Mg", "8b", 0, 0, 0], ["Mg", "96i", 0, 0.1172, 0.1789]], "relaxed_in": "r²SCAN", "starting_structure": "a guess, made by putting other elements into another crystal's structure, and relaxing or resizing it with learned potentials"}, "ground_state": {"method": "r²SCAN", "program": "dft", "energy_above_hull_meV_per_atom": 0, "magnetic_order": "none"}, "notes_on_the_results": {"notes": ["The mean ε₁ first rises through zero at 0.24 eV, but with an ε₂ of 177 that is too damped to count as a plasmon. The lowest zero that is sharp, or has little loss, is the plasmon at 9.95 eV.", "The mean ε₂ of the transitions between bands is already over 1 at 0.3 eV, the lowest energy that is looked at, so no onset is given. A clear window, in which it stays under 1 just above the plasmon, is looked for only where the plasmon lies under 5 eV.", "The absorption of a small sphere of it in water has no strong, clear peak between 0.5 and 5 eV, but rises to 549 μm² per μm³ by 5 eV. The sphere's plasmon needs ε₁ near −3.5 and a small ε₂."]}, "run_times": {"this_property": ["r²SCAN single point with independent-particle optics (28 atoms, 5×5×5 k-mesh, 351 bands, k·p interpolation between the k-points): 63 s on 16 vCPUs (AMD EPYC)."]}}